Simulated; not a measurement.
{"formula": "C10H8AgCuN5O8", "space_group": "P-1", "property": "band gap", "method": {"name": "HSE06, without phonons or spin–orbit coupling", "program": "dft", "known_error": "In our tests on nine magnetic oxides of copper, HSE06's gap was always wider than the measured one, by 1.4 eV on average."}, "notes": ["The least direct gap is taken within one spin.", "Excitations within a partly filled d shell can absorb light far below this gap.", "Coordinates of k are in the reciprocal axes of the conventional cell.", "The remaining notes are on the crystal's structure and ground state.", "r²SCAN+rVV10 can choose the wrong magnetic order, or give one to a crystal that really has none."], "caution": "The crystal's structure or ground state is in some doubt; see the notes after the results.", "values": {"band_gap_eV": 2.99, "gap_type": "between opposite spins", "valence_top_at": "zone-boundary point k = (0.5, 0.5, 0)", "conduction_bottom_at": "zone-boundary point k = (0.5, 0, 0.5)", "least_direct_gap_eV": 3.02, "least_direct_gap_at": "zone-boundary point k = (0.5, 0.5, 0)", "sizes_of_the_largest_moments_within_atomic_spheres_μB": {"Cu": 0.76}}, "structure": {"cell": {"a": 6.051, "b": 8.302, "c": 13.549, "alpha": 78.68, "beta": 88.21, "gamma": 88.09}, "sites": [["Ag", "2i", 0.0555, 0.8009, 0.7411], ["Cu", "1a", 0, 0, 0], ["Cu", "1h", 0.5, 0.5, 0.5], ["C", "2i", 0.0014, 0.1305, 0.5769], ["C", "2i", 0.0982, 0.7221, 0.4704], ["C", "2i", 0.1449, 0.5426, 0.1897], ["C", "2i", 0.1535, 0.3139, 0.9434], ["C", "2i", 0.1722, 0.7015, 0.1362], ["C", "2i", 0.1796, 0.4736, 0.8908], ["C", "2i", 0.2934, 0.9177, 0.3122], ["C", "2i", 0.3161, 0.2217, 0.0173], ["C", "2i", 0.3916, 0.7702, 0.3578], ["C", "2i", 0.3895, 0.2946, 0.6755], ["O", "2i", 0.2198, 0.9276, 0.8681], ["O", "2i", 0.2638, 0.0754, 0.0578], ["O", "2i", 0.3135, 0.4239, 0.6179], ["O", "2i", 0.2979, 0.2236, 0.754], ["O", "2i", 0.3461, 0.2983, 0.4113], ["O", "2i", 0.3659, 0.8627, 0.5981], ["O", "2i", 0.4864, 0.29, 0.0333], ["O", "2i", 0.4925, 0.2778, 0.2654], ["N", "2i", 0.0218, 0.7716, 0.0711], ["N", "2i", 0.0296, 0.5446, 0.8241], ["N", "2i", 0.0973, 0.968, 0.3456], ["N", "2i", 0.294, 0.6749, 0.4374], ["N", "2i", 0.4911, 0.2376, 0.3593], ["H", "2i", 0.0217, 0.6449, 0.5353], ["H", "2i", 0.1621, 0.0918, 0.5511], ["H", "2i", 0.2659, 0.4817, 0.2428], ["H", "2i", 0.3143, 0.7728, 0.1449], ["H", "2i", 0.2817, 0.027, 0.8274], ["H", "2i", 0.3214, 0.5434, 0.9025], ["H", "2i", 0.3436, 0.8551, 0.8976], ["H", "2i", 0.3723, 0.9972, 0.2488]], "relaxed_in": "r²SCAN+rVV10", "starting_structure": "a measured one from the Crystallography Open Database"}, "ground_state": {"method": "r²SCAN+rVV10", "program": "dft", "energy_above_hull_meV_per_atom": 330, "band_gap_eV": 1.29, "magnetic_order": "ferromagnetic", "kind_of_order_is_decided_in_this_method": false}, "notes_on_the_results": {"notes": ["The valence top is in the minority spin, and the conduction bottom in the other.", "The remaining notes are on the crystal's structure and ground state.", "Its volume ends 7% smaller than in the measured structure from which it began.", "The magnetic order is undecided, since the lowest states are too close to rank with confidence."]}, "run_times": {"this_property": ["HSE06 single point with band energies (66 atoms, 12 k-points, bands at 5 k-points, spin-polarised): 88 s on 32 vCPUs (AMD EPYC)."]}}